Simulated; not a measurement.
{"formula": "Rb2Rh3S4", "space_group": "Fmmm", "property": "band gap and magnetic moments under pressure", "method": {"name": "r²SCAN, from cells of slightly less and more volume with the shape and atoms relaxed, at 0 K", "program": "dft", "known_error": "In our tests of r²SCAN on nine mostly stiff crystals without moments, the gap's dE/d ln V was on average 1.0 eV from the measured one and its dE/dP 7 meV per GPa, though a soft crystal's error per GPa can be many times that, and those tests say nothing of a magnet's slopes."}, "notes": ["The remaining notes are on the crystal's structure and ground state.", "r²SCAN can choose the wrong magnetic order, or give one to a crystal that really has none."], "caution": "Some of these results are doubtful; see the notes after them.", "structure": {"cell": {"a": 6.011, "b": 10.294, "c": 13.989}, "sites": [["Rb", "8i", 0, 0, 0.342], ["Rh", "4a", 0, 0, 0], ["Rh", "8e", 0.25, 0.25, 0], ["S", "16m", 0, 0.1669, 0.1123]], "relaxed_in": "r²SCAN", "starting_structure": "a calculated one from the Alexandria database"}, "values": {"gap_slope_with_pressure_meV_per_GPa": -30.9, "gap_slope_with_log_volume_eV": 0.7, "least_direct_gap_slope_with_log_volume_eV": 0.92, "log_moment_slope_with_log_volume": 0.04, "hydrostatic_bulk_modulus_GPa": 22.6}, "ground_state": {"method": "r²SCAN", "program": "dft", "energy_above_hull_meV_per_atom": 0, "band_gap_eV": 0.24, "magnetic_order": "antiferromagnetic", "kind_of_order_is_decided_in_this_method": false}, "notes_on_the_results": {"notes": ["With 1% less and more volume (steps of 0.01 in ln V), and the shape and atoms relaxed, in the same magnetic order, the pressure changes by +0.24 and −0.22 GPa, which is a bulk modulus of 22.6 GPa. Each 1% of volume changes a by 0.13%, b by 0.10% and c by 0.77%.", "The r²SCAN gap changes by −7 meV when squeezed and by +7 meV when stretched, so dE/d ln V is 0.70 eV and dE/dP is −30.9 meV per GPa.", "The least direct gap changes by −9 meV when squeezed and by +9 meV when stretched, so its dE/d ln V is 0.92 eV and its dE/dP is −40.8 meV per GPa.", "The integral of the spin density's size, which is 0.35 μB per atom, changes by −0.05% when squeezed and by +0.04% when stretched, so d ln m/d ln V is 0.04.", "A slope of under 1 eV in the volume is within the method's error, so even its sign is unsure.", "The remaining notes are on the crystal's structure and ground state.", "The magnetic order is undecided, since the lowest states are too close to rank with confidence.", "Calculated moments can open a gap as narrow as this crystal's in one that is really a metal, as r²SCAN's do in TaSe₂, though a real gap may also be wider.", "The ground state leaves out spin–orbit coupling, which is strong on Rh, and can change or remove the moments, and with them the order and any gap."]}, "run_times": {"this_property": ["r²SCAN relaxation in a fixed cell, 6 runs (18 atoms, 96 k-points, spin-polarised): from 18 s (3 steps) to 50 s (4 steps) on 16 vCPUs (Intel Xeon), summing to 3.0 min.", "r²SCAN single point with band energies, 3 runs (18 atoms, 96 k-points, spin-polarised): from 30 s (bands at 78 k-points) to 48 s (bands at 72 k-points) on 16 vCPUs (Intel Xeon), summing to 2.0 min.", "Together these used 80 vCPU-minutes."]}}